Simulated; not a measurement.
{"formula": "Y2SiO5", "space_group": "P2_1/c", "property": "point defect", "of": {"defect": "Y vacancy", "site": ["Y", "4e", 0.0268, 0.1253, 0.2325]}, "method": {"name": "HSE06 supercell at one k-point, with the atoms held where r²SCAN left them after a search in PBEsol, and corrected for its size", "program": "VASP 6.6.1, with our DFT code for the band gap and the permittivities, and pydefect 0.10.1 for the correction", "known_error": "This sort of defect wasn't checked systematically, but donors' levels deeper than 0.1 eV were 0.3 eV from measured ones on average, and anion vacancies' 0.5 eV; it binds localised holes less deeply than our study in r²SCAN, by up to 2 eV in the widest gaps."}, "notes": ["VASP then ran HSE06 on six of the defect's structures and on the perfect cell, with the atoms held. Those are the states that were stable in r²SCAN or might become so, and the hybrid hasn't tested any other charge. The valence-band top is the perfect cell's highest level, moved by r²SCAN's step from its k-point to the true top, and the gap of 6.5 eV is HSE06's by our DFT code.", "Only the nearest neighbours are listed, so longer bonds may be left out.", "The remaining notes are on the crystal's structure and ground state.", "The gap in r²SCAN is typically 20 to 30% too narrow, by our tests."], "caution": "Some of these results are doubtful; see the notes after them.", "structure": {"cell": {"a": 9.051, "b": 6.872, "c": 6.689, "beta": 106.13}, "sites": [["Y", "4e", 0.0268, 0.1253, 0.2325], ["Y", "4e", 0.3763, 0.1394, 0.0621], ["Si", "4e", 0.2995, 0.5884, 0.0277], ["O", "4e", 0.1153, 0.6352, 0.9922], ["O", "4e", 0.1139, 0.119, 0.94], ["O", "4e", 0.292, 0.0713, 0.3404], ["O", "4e", 0.3747, 0.0487, 0.728], ["O", "4e", 0.3961, 0.7188, 0.5216]], "relaxed_in": "r²SCAN", "starting_structure": "a calculated one from the Open Quantum Materials Database"}, "values": {"host_band_gap_eV": 6.52, "stable_charges": null, "transition_levels": [{"charges": "+3/+1", "above_valence_band_eV": null, "below_conduction_band_eV": null}, {"charges": "+1/0", "above_valence_band_eV": null, "below_conduction_band_eV": null}, {"charges": "0/-2", "above_valence_band_eV": null, "below_conduction_band_eV": null}, {"charges": "-2/-3", "above_valence_band_eV": 1.78, "below_conduction_band_eV": 4.74}]}, "ground_state": {"method": "r²SCAN", "program": "our DFT code", "energy_above_hull_meV_per_atom": 12, "magnetic_order": "none"}, "notes_on_the_results": {"notes": ["Charges from +3 to −3 were calculated, in a supercell of 64 atoms whose images lie 9.6 Å apart. There, at one mean-value k-point, away from Γ, VASP relaxed 55 defect structures with PBEsol, and then, with r²SCAN, the best at each charge that the defect held. A relaxation stops, often at its first step in the second functional, once it is predicted to gain under 4 meV more in the first or 8 meV in the second, and that gain is counted. One that runs out of steps may have up to 50 meV left. The size correction (after Kumagai and Oba) uses a static permittivity of 12.0 to 13.8 by axis. Of two sites it is on the one that is lowest at a charge of −3, by 0.73 eV in PBEsol. Its other charges were started only there, and on another site its levels may differ.", "As the Fermi level rises through the gap, the defect's charge seems to go from +3 to +1, then 0, then −2, then −3. (+3/+1) isn't settled, and came out 0.91 eV above the valence-band top and 5.61 eV below the conduction-band bottom. It takes more than one electron at once, but there the charge +2 lies 0.01 eV higher, so near that a negative U isn't shown. (+1/0) isn't settled, and came out 1.14 eV above the valence-band top and 5.38 eV below the conduction-band bottom. (0/−2) isn't settled: at a charge of −1, a further hole may well be held like the one before it, but this method can't show by how much. Whatever that state's energy, the charges 0 and −2 cross 1.76 eV above the valence-band top and 4.76 eV below the conduction-band bottom. The charge of 0 may not be stable at all, since the state at a charge of −1 may lie lower. (−2/−3) lies 1.78 eV above the valence-band top and 4.74 eV below the conduction-band bottom.", "Counting from the valence-band top, the study from r²SCAN's energies, in the same gap, has (+3/+2) at 0.77 eV; (+2/+1) at 0.95 eV; (+1/0) at 1.06 eV; (0/−2) unsettled at 1.49 eV; (−2/−3) at 2.17 eV. That study's energy at a charge of −2 isn't plain r²SCAN's, whose self-interaction tends to spread a carrier. The trapped hole's energy is taken from its orbital, as calculated in the same structure without that carrier. Not all of that study's levels are settled.", "At a charge of −3, its 7 nearest O (at first 2.23 to 2.52 Å away) move by 0.1 to 0.4 Å outwards. At a charge of −2, with one unpaired electron and 83% of the atoms' spin on one O, its 7 nearest O (at first 2.23 to 2.52 Å away) move by 0.1 to 0.3 Å outwards. At a charge of 0, with one unpaired electron and 67% of the atoms' spin on one O, one O atom nearby moves 1.7 Å, and then has 1 O at 1.36 Å. At a charge of +1, one O atom nearby moves 2.3 Å, into the empty site, and then has 2 O at 1.45 to 1.51 Å. At a charge of +3, one O atom nearby moves 2.1 Å, into the empty site, and then has 2 O at 1.40 to 1.46 Å, while one other O atom moves 1.2 Å towards the site, and 4 atoms have between them formed 3 O–O bonds of 1.40 to 1.50 Å.", "At a charge of +1, HSE06 leaves a force of 1.2 eV/Å, net of any in the perfect cell, on an atom, so that state might gain up to some tenths of an eV by relaxing. With self-interaction taken out, the study in r²SCAN traps a hole 2.17 eV from the valence-band top, at a charge of −2. Methods can differ by half an eV or more on such a carrier, even on one structure.", "At a charge of +3, +1 and −1 at least one starting structure didn't settle, or rearranged the whole cell, and is left out. At a charge of −1 or above, the vacancy's holes can bond the anions around it in many ways. So further starting structures brought those anions together, or moved one towards the empty site. The most promising new structures, if any, were also relaxed in r²SCAN, and count where it finds them clearly lower. A still lower one isn't ruled out.", "HSE06 often makes so wide a gap too narrow, by a few tenths of an eV or, in the widest, by over 2 eV, so levels may lie further from one edge or both than is given, and one just inside the true gap may be missed.", "The remaining notes are on the crystal's structure and ground state.", "The crystal lies 12 meV per atom above another structure of this formula, a measured one (COD 1542007) in space group C2/c."]}, "run_times": {"this_property": ["Our DFT code, r²SCAN single point (32 atoms, 24 k-points): 12 s on 4 vCPUs (AMD EPYC).", "Our DFT code, HSE06 single point with band energies (32 atoms, 18 k-points, bands at 2 k-points): 91 s on 16 vCPUs (AMD EPYC).", "Our DFT code, r²SCAN single point with band energies (32 atoms, 54 k-points, bands at 4 k-points): 13 s on 16 vCPUs (AMD EPYC).", "Our DFT code, r²SCAN DFPT Γ-point phonons, permittivity and Born charges with their ground state (32 atoms, 24 k-points, further k-points of its own for the field's response): 72 s on 16 vCPUs (AMD EPYC).", "pydefect, finite-size charge corrections, 73 runs: 2 to 5 s each on 4 vCPUs, summing to 3.0 min.", "Its runs, timed or not, include those on the perfect crystal, and the semilocal search for the defect's structures."]}}